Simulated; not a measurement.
{"formula": "Fe7Al12", "space_group": "P-1", "property": "vacancy", "of": {"defect": "Fe vacancy", "site": ["Fe", "2i", 0.2467, 0.5212, 0.5894], "charge": 0}, "method": {"name": "r²SCAN supercell, relaxed in a fixed cell", "program": "dft", "known_error": "In 25 pure metals the vacancy's energy was 0.3 eV from the measured one on average and up to 1.1 eV off; no alloy or metallic compound was checked, and of magnetic compounds only two oxides, whose O vacancies were 0.3 and 0.9 eV too high."}, "notes": ["It is in an antiferromagnetic supercell of 76 atoms that repeats every 10.6 Å.", "In the compound the chemical potential of Fe is at most its element's, and wherever it is lower, the vacancy costs less by as much.", "An element's sites are numbered in the order in which the structure lists them.", "The remaining notes are on the crystal's structure and ground state.", "r²SCAN puts the magnetic metals Cr, Fe and Co too low in energy beside many of their compounds, so one that has been made can seem unstable, most of all where that element is among its competing phases.", "r²SCAN can give a metal moments that are too large, or that the real one lacks, and can choose the wrong order."], "values": {"formation_energy_with_its_atom_put_in_its_element_eV": 1.15, "the_same_with_no_atom_moved_eV": 1.49, "element_as": "ferromagnetic bcc Fe (space group Im-3m)", "change_of_net_moment_muB": 3.2}, "structure": {"cell": {"a": 4.83, "b": 6.363, "c": 8.789, "alpha": 89.24, "beta": 73.76, "gamma": 83.15}, "sites": [["Fe", "1a", 0, 0, 0], ["Fe", "2i", 0.1058, 0.3411, 0.119], ["Fe", "2i", 0.2467, 0.5212, 0.5894], ["Fe", "2i", 0.4426, 0.8435, 0.4222], ["Al", "2i", 0.1187, 0.1875, 0.4759], ["Al", "2i", 0.1812, 0.295, 0.8249], ["Al", "2i", 0.2502, 0.8793, 0.7102], ["Al", "2i", 0.2882, 0.5462, 0.3013], ["Al", "2i", 0.3511, 0.9818, 0.1643], ["Al", "2i", 0.3445, 0.6609, 0.9653]], "relaxed_in": "r²SCAN", "starting_structure": "a calculated one from the Materials Project"}, "ground_state": {"method": "r²SCAN", "program": "dft", "energy_above_hull_meV_per_atom": 23, "magnetic_order": "antiferromagnetic"}, "notes_on_the_results": {"notes": ["Of the sites that DFT relaxed, the cheapest is Fe3.", "Relaxing moves the nearest atoms: 7 Al by between 0.27 Å inwards and 0.05 Å outwards; 4 Fe by 0.05 Å outwards on average. The only distance that shortens by 0.4 Å or more, to under 3.6 Å, is Al–Al, from 3.87 to 3.47 Å.", "A learned potential (PET-OMat) gave DFT its first guesses, and found no other low minimum by pushing the atoms around this vacancy. Also relaxed: Fe2, 0.30 eV higher (its largest move is Al's 0.12 Å); Fe4, 0.37 eV higher (its largest move is Al's 0.19 Å); Fe1, 0.40 eV higher (its largest move is Al's 0.13 Å). That comparison is only on the relaxation's coarser k-points.", "The remaining notes are on the crystal's structure and ground state.", "Against the structure on which the magnetic orders were first compared, the lowest one's relaxation shifts atoms by up to 0.10 Å."]}, "run_times": {"this_property": ["The learned potential PET-OMat, relaxations of a supercell with a vacancy (75 atoms, 4 defect positions): 52 s on 16 vCPUs (AMD EPYC).", "r²SCAN relaxation in a fixed cell, 2 runs (3×3×3 k-mesh, spin-polarised): 3.1 min (75 atoms, 4 steps) and 3.7 min (76 atoms, 5 steps) on 16 vCPUs (Intel Xeon).", "r²SCAN relaxation in a fixed cell, 3 runs (75 atoms, 3×3×3 k-mesh, spin-polarised): from 7 s to 9 s (both of those: 5 steps) on one H100 GPU, summing to 24 s.", "r²SCAN single point (38 atoms, 360 k-points, spin-polarised): 2.7 min on 16 vCPUs (AMD EPYC).", "r²SCAN single point (38 atoms, 54 k-points, spin-polarised): 49 s on 4 vCPUs (AMD EPYC 9R45).", "r²SCAN single point, 3 runs (75 atoms, 3×3×3 k-mesh, spin-polarised): 5 to 7 s each on one H100 GPU, summing to 18 s.", "r²SCAN single point, 2 runs (75 atoms, spin-polarised): 76 s (3×3×3 k-mesh) and 7.7 min (180 k-points) on 16 vCPUs (AMD EPYC 9R45).", "Together these used 5.2 vCPU-hours and 42 s of an H100.", "Its runs, timed or not, include those on the perfect crystal, but not any shared ones behind its element's energy."]}}